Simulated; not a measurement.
{"formula": "SrMgVF6", "space_group": "P-31c", "property": "effective masses", "method": {"name": "r²SCAN+U without spin–orbit coupling or phonons, as the bare bands' conductivity masses, averaged over each edge's carriers at 300 K", "program": "The DFT code and BoltzTraP2 26.3.1"}, "notes": ["A carrier's mass is the harmonic mean over directions.", "The distance to the next band is the least at one k-point, among the states within 0.1 eV of the edge.", "A density-of-states mass is that of one band with both spins which would hold as many carriers.", "The moments are held in their order, which a real crystal may have lost at 300 K. Another order, even of nearly the same energy, can halve or double a heavy mass.", "Values are capped at 50 mₑ. A heavier mass is only rough, and the interpolation's noise can make it far too light.", "These masses can depend strongly on the U, and with the same U two codes differed by a quarter in one of our tests. Real carriers in such a crystal may hop as small polarons, which are left out.", "The remaining notes are on the crystal's structure and ground state.", "In our tests on five chlorides and bromides, the gap in r²SCAN with a U was up to 1.5 eV too narrow. We have tested no fluoride, whose gap may be several eV too narrow.", "r²SCAN+U can choose the wrong magnetic order, or give one to a crystal that really has none."], "caution": "Some of these results are doubtful; see the notes after them.", "values": {"electron_mass_mₑ": 0.56, "electron_masses_by_direction_mₑ": {"in the ab plane": 0.55, "along c": 0.57}, "electron_density_of_states_mass_mₑ": 0.35, "effective_density_of_conduction_states_at_300_K_per_cm3": 5.2e+18, "conduction_bottom_at": "Γ", "distance_to_the_next_conduction_band_of_its_spin_eV": 1.26, "distance_to_the_conduction_bottom_of_the_other_spin_eV": 0.23, "hole_mass_mₑ": "over 50", "hole_masses_by_direction_mₑ": {"in the ab plane": "over 50", "along c": "over 50"}, "hole_density_of_states_mass_mₑ": 41, "effective_density_of_valence_states_at_300_K_per_cm3": 6.5e+21, "valence_top_at": "Γ", "distance_to_the_next_valence_band_of_its_spin_eV": 0.0, "distance_to_the_valence_top_of_the_other_spin_eV": "over 3"}, "structure": {"cell": {"a": 5.352, "c": 10.333}, "sites": [["Sr", "2b", 0, 0, 0], ["Mg", "2c", "1/3", "2/3", 0.25], ["V", "2d", "2/3", "1/3", 0.25], ["F", "12i", 0.0136, 0.3672, 0.144]], "relaxed_in": "r²SCAN+U (U = 1 eV on V)", "starting_structure": "a calculated one from the Alexandria database"}, "ground_state": {"method": "r²SCAN+U", "program": "dft", "energy_above_hull_meV_per_atom": 29, "magnetic_order": "ferromagnetic", "kind_of_order_is_decided_in_this_method": false}, "notes_on_the_results": {"notes": ["Holes, whose edge lies at Γ: 120 mₑ in the ab plane and 290 along c, with a harmonic mean of 150. Their density-of-states mass, that of one band with both spins which would hold as many carriers as all their valleys do, is 40.5 mₑ. Two bands of one spin meet at the edge. The other spin's edge lies about 5.22 eV lower.", "The interpolation failed our checks on a uniform k-mesh of 256 points, so these masses are from one of 600, with any finer points near the band edges.", "The remaining notes are on the crystal's structure and ground state.", "The magnetic order is undecided, since the lowest states are too close to rank with confidence.", "The gap depends on the order: in r²SCAN+U and on the same k-points, another state, with opposed spins and no net moment, has a gap that is 0.12 eV wider."], "on_the_method": {"known_error": "We have no test on magnets or on bands as narrow as its holes', whose masses depend strongly on the functional and the U, and whose real carriers often hop as small polarons."}}, "run_times": {"this_property": ["r²SCAN+U single point with band energies, 11 runs (18 atoms, 196 k-points, spin-polarised): from 12 s (bands at 1 k-point) to 46 s (bands at 320 k-points) on 16 vCPUs (AMD EPYC), summing to 4.8 min.", "BoltzTraP2, band interpolation and Boltzmann transport, 2 runs (18 atoms, 8 bands): 4 s (119 irreducible k-points) and 7 s (314 irreducible k-points) on 4 vCPUs (Intel Xeon).", "Together these used 77 vCPU-minutes."]}}